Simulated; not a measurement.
{"formula": "CuAlZrS4", "space_group": "Imma", "property": "dielectric response", "method": {"name": "r²SCAN perturbation theory, at 0 K", "program": "dft", "known_error": "In our tests against measurements, in r²SCAN, electronic permittivities were typically 5% off (81 crystals)."}, "notes": ["The remaining notes are on the crystal's structure and ground state.", "r²SCAN puts Cu's and Ag's filled d levels too high, so such a compound's gap is typically 0.6 to 1.1 eV too narrow, and can close."], "caution": "Some of these results are doubtful; see the notes after them.", "values": {"static_permittivity": null, "electronic_permittivity": null, "ionic_permittivity": null, "refractive_index": null, "principal_refractive_indices": null, "birefringence": null, "reflectance_below_the_gap": null, "electronic_polarisability_Å3_per_formula_unit": null, "static_permittivity_tensor": null, "electronic_permittivity_tensor": null, "born_charges_e": null, "infrared_active_frequencies_cm-1": null, "permittivity_that_each_adds": null, "other_optical_frequencies_cm-1": null, "highest_polar_longitudinal_frequency_cm-1": null}, "structure": {"cell": {"a": 7.148, "b": 7.246, "c": 10.286}, "sites": [["Cu", "4e", 0, 0.25, 0.633], ["Al", "4c", 0.25, 0.25, 0.25], ["Zr", "4a", 0, 0, 0], ["S", "8h", 0, 0.0229, 0.2498], ["S", "8i", 0.2497, 0.25, 0.4929]], "relaxed_in": "r²SCAN", "starting_structure": "a calculated one from the Alexandria database"}, "ground_state": {"method": "r²SCAN", "program": "dft", "energy_above_hull_meV_per_atom": 46, "magnetic_order": "none"}, "notes_on_the_results": {"notes": ["The k-mesh may be coarse for the vibrations. It wasn't refined further, since a small error in their forces would change the static permittivity by under 4%.", "The numbers that follow are only as calculated, and are too unsure to count as results. In r²SCAN the least direct gap is only 0.21 eV, under our limit of 0.3 eV, below which the response to a field may not be converged.", "Electronic permittivity ε∞, with the ions held: 13.01 along a, 10.29 along b and 9.72 along c, with a mean of 11.01. Well below the gap and above the vibrations, the mean gives a refractive index of 3.318, and the birefringence is 0.490. The least direct gap is only 0.21 eV in r²SCAN, whose gaps are usually too narrow, so the electronic permittivity and the figures that grow with it may be too large. In our tests r²SCAN's ε∞ was 7% above measurement in GaAs, but 29% in Cu₂O, whose band edge has d states.", "Born charges in e, as means over directions: Cu +0.80, Al +3.05 (principal values +2.09, +2.58 and +4.49), Zr +6.24 (principal values +5.48, +5.61 and +7.63), S1 −2.21 (principal values −2.90, −1.89 and −1.83), S2 −2.84 (principal values −3.60, −2.95 and −1.96).", "Static permittivity, with the ions free and the cell held: 23.4 along a, 37.2 along b and 24.6 along c, with a mean of 28.4. Of the 17.4 that the ions add to the mean permittivity, 4.21 comes from the vibration at 170 cm⁻¹ (kinetic energy 44% S, 30% Cu and 24% Zr), 2.95 from that at 182 cm⁻¹ (49% S, 30% Zr and 11% Cu) and 2.04 from that at 77 cm⁻¹ (52% Zr, 37% Cu and 10% S). The lowest vibration that adds 0.1 or more is at 56 cm⁻¹ (71% Zr and 17% S), and adds 1.39. The polar vibrations' mean frequency, weighted by what each adds and taken over inverse squares, is 114 cm⁻¹.", "Optical vibrations at Γ, without the longitudinal shift, run from 56 to 395 cm⁻¹, and number 39. The lowest optical vibration's kinetic energy is 71% Zr and 17% S, and the highest one's 58% S, 32% Al and 11% Zr. With the field that a long polar wave brings, the highest frequency in any direction is 414 cm⁻¹, and that vibration's kinetic energy is 55% Al and 38% S."]}, "run_times": {"this_property": ["r²SCAN DFPT Γ-point phonons, permittivity and Born charges with their ground state (14 atoms, 144 k-points, 1,000-point k-mesh for the density and further k-points of its own for the field's response): 2.6 min on 16 vCPUs (Intel Xeon)."]}}